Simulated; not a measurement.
{"formula": "MgV2O6", "space_group": "Pbcn", "property": "point defect", "of": {"defect": "Li on Mg's site"}, "method": {"name": "r²SCAN supercell at one k-point, searched from several starting structures in PBEsol, corrected for its size, and set against HSE06's band edges", "program": "VASP 6.6.1, with our DFT code for the band edges and the permittivity, and pydefect 0.10.1 for the correction", "known_error": "Twenty-four acceptors' levels were 0.26 eV from measured ones on average, and mostly too deep, and localised holes were up to 0.8 eV too deep; formation energies were 0.5 eV off for Schottky and Frenkel pairs, nearly all in halides, and a like calculation of neutral oxygen vacancies was 0.8 eV off."}, "notes": ["Charges from +1 to −1 were calculated, in a supercell of 144 atoms whose images lie 11.1 Å apart. There, at one mean-value k-point, away from Γ, VASP relaxed eight defect structures with PBEsol, and then, with r²SCAN, the best at each charge that the defect held. A relaxation stops, often at its first step in the second functional, once it is predicted to gain under 4 meV more in the first or 8 meV in the second, and that gain is counted. One that runs out of steps may have up to 50 meV left. The size correction (after Kumagai and Oba) uses a static permittivity of 17 to 29 by axis.", "This Li has no valence electron left to give once the defect's charge is −1, so at +1 the further holes are on the host's atoms, some of which may have formed a new bond. Only the nearest neighbours are listed, so longer bonds may be left out. In such a compound of V, HSE06's gap may be too wide as well as too narrow, and the levels' depths err with it. The edges' error also passes into the formation energies of charged states, and of those with a shallow or localised carrier.", "The remaining notes are on the crystal's structure and ground state.", "A real form can lie above another if it is made at high pressure or temperature. DFT can also misrank two forms, as r²SCAN puts rutile above anatase, and hcp Co above bcc.", "In our tests on thirteen oxides of pentavalent V, the gap in r²SCAN was from 13% narrower than the measured one to 30% wider, and more often wider."], "caution": "Some of these results are doubtful; see the notes after them.", "values": {"host_band_gap_eV": 3.56, "stable_charges": null, "transition_levels": [{"charges": "0/-1", "above_valence_band_eV": null, "below_conduction_band_eV": null}], "formation_energy_with_fermi_level_at_valence_band_top_eV": {"0": null, "-1": 2.54}, "formation_energy_with_fermi_level_in_mid_gap_eV": 0.76, "growth_for_these_energies": {"favours_the_defect": "most", "chemical_potentials_from_elements_at_0_K_eV": {"Li": -3.5, "Mg": -5.54}, "in_equilibrium_with": ["the phases into which the crystal would decompose, in its place", "O₂ gas at 1000 K and 1 bar", "solid Mg₂V₂O₇ from the Materials Project", "solid LiV₃O₈ from the Materials Project"]}, "unpaired_electrons": {"0": 1, "-1": 0}}, "structure": {"cell": {"a": 13.548, "b": 5.57, "c": 4.8}, "sites": [["Mg", "4c", 0, 0.1825, 0.25], ["V", "8d", 0.1624, 0.3154, 0.7452], ["O", "8d", 0.0837, 0.1219, 0.6022], ["O", "8d", 0.0986, 0.401, 0.0476], ["O", "8d", 0.2464, 0.3617, 0.4021]], "relaxed_in": "r²SCAN", "starting_structure": "a calculated one from the Materials Project"}, "ground_state": {"method": "r²SCAN", "program": "our DFT code", "energy_above_hull_meV_per_atom": 21, "magnetic_order": "none"}, "notes_on_the_results": {"notes": ["Aligned by the mean electrostatic potential, HSE06's valence-band top lies 0.63 eV below r²SCAN's, and its conduction-band bottom 0.49 eV above r²SCAN's, whose gap is 2.45 eV with the supercell's settings. Unless it is said below, a deep level stays put while those edges move, so its depth changes by that edge's shift.", "At a charge of −1, it has 6 O at 2.05 to 2.20 Å, where Mg had 6 O at 2.05 to 2.16 Å. At a charge of +1, it has 6 O at 2.01 to 2.24 Å, where Mg had 6 O at 2.05 to 2.16 Å, and one O atom has moved 1.0 Å off its site.", "These energies put the crystal 8 meV per atom above its competing phases of other formulas, which is within the functional's error, so it is taken as level with them, which narrows the chemical potentials' range or fixes them.", "The following capture's numbers are only for information, and aren't settled, since the energy of one of its two charges isn't. At a charge of 0 the defect can capture an electron from the conduction-band bottom, which frees 3.08 eV. The atoms then move, by 2.0 amu^½ Å in mass-weighted distance, and give 0.87 eV to phonons, so the emission peaks at 2.20 eV. Of that relaxation, 0.20 eV is the correction for the cell's size, mostly for the ions' polarisation beyond it. The motion and its forces are only those within the cell. By the forces that set off that motion, the phonons' mean energy is 60 meV, and so the Huang–Rhys factor is 15. That makes the band 0.54 eV wide at half its height in the cold, and 0.59 eV at 300 K. The two states' parabolas cross 1.4 eV up, which is the classical barrier to capture without light. Any error in HSE06's gap passes into these energies. This capture is at the level (0/−1), 0.48 eV above the valence-band top and 3.08 eV below the conduction-band bottom. That isn't among the levels above, since the state at a charge of 0 misses being stable by 0.25 eV where it comes nearest. In that state the hole traps itself. 63% of its orbital is on one O. The O's 3 bonds to V, of 1.76 to 2.24 Å, lengthen by between 0.01 and 0.20 Å.", "At a charge of +1, but for the move of the valence-band top to HSE06's, holes are bound hardly more deeply than in the perfect crystal, if at all, and may lie on the host. So that charge isn't counted. The charge 0 misses being stable by 0.25 eV. But its hole is taken to move with the valence-band top from r²SCAN to HSE06, which adds 0.63 eV, while those at +1 aren't, in much the same structure. So it may be stable, and its energy and levels aren't settled. Whether a charge more positive than 0 is stable isn't known, since that turns on an energy that this method can't give.", "These numbers aren't settled, and are only for information. The charges that came out stable are +1 and −1. With the Fermi level at the valence-band top, the formation energy came out at 1.07 eV at a charge of +1 and 2.06 eV at 0. A localised carrier's energy is from an orbital of the distorted cell without it, and moves with its band edge from r²SCAN to HSE06. Counted from the valence-band top, the runs put the level (+1/−1) at 0.74 eV.", "O₂ is taken as no richer than at 1000 K and 1 bar, and all else is at 0 K. With the Fermi level less than 1.02 eV below the conduction-band bottom its energy is below zero, so it would form until it had pushed the Fermi level back.", "The remaining notes are on the crystal's structure and ground state.", "The crystal lies 21 meV per atom above another structure of this formula, one built by analogy with a form of NiV₂O₆, in space group C2/c.", "Another structure of this formula, a measured one (COD 1522587) in space group C2/m, lies 8 meV per atom below the crystal."]}, "run_times": {"this_property": ["Our DFT code, r²SCAN single point (36 atoms, 24 k-points): 20 s on 4 vCPUs (AMD EPYC).", "Our DFT code, HSE06 single point with band energies (36 atoms, 24 k-points, bands at 2 k-points): 2.7 min on 16 vCPUs (AMD EPYC).", "Our DFT code, r²SCAN single point with band energies (36 atoms, 64 k-points, bands at 4 k-points): 12 s on 16 vCPUs (AMD EPYC).", "Our DFT code, r²SCAN DFPT Γ-point phonons, permittivity and Born charges with their ground state (36 atoms, 40 k-points, further k-points of its own for the field's response): 2.1 min on 16 vCPUs (AMD EPYC).", "pydefect, finite-size charge corrections, 15 runs: 3 to 8 s each on 4 vCPUs (AMD EPYC), summing to 58 s.", "Its runs, timed or not, include those on the perfect crystal, and any on an element, but not those behind its hull of competing phases."]}}